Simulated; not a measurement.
{"formula": "Ag2SO4", "space_group": "Fddd", "property": "point defect", "of": {"defect": "O vacancy"}, "method": {"name": "HSE06 supercell at one k-point, with the atoms held where r²SCAN left them after a search in PBEsol, and corrected for its size", "program": "VASP 6.6.1, with our DFT code for the band gap and the permittivities, and pydefect 0.10.1 for the correction", "known_error": "Seven anion vacancies' levels were 0.5 eV from measured ones on average."}, "notes": ["Charges from +2 to 0 were calculated, in a supercell of 56 atoms whose images lie 10.0 Å apart. There, at one mean-value k-point, away from Γ, VASP relaxed four defect structures with PBEsol, and then, with r²SCAN, the best at each charge that the defect held. A relaxation stops, often at its first step in the second functional, once it is predicted to gain under 4 meV more in the first or 8 meV in the second, and that gain is counted. One that runs out of steps may have up to 50 meV left. The size correction (after Kumagai and Oba) uses a static permittivity of 6.1 to 15.6 by axis.", "VASP then ran HSE06 on one of the defect's structures and on the perfect cell, with the atoms held. Those are the states that were stable in r²SCAN or might become so, and the hybrid hasn't tested any other charge. The valence-band top is the perfect cell's highest level, moved by r²SCAN's step from its k-point to the true top, and the gap of 3.0 eV is HSE06's by our DFT code.", "The remaining notes are on the crystal's structure and ground state.", "r²SCAN puts Cu's and Ag's filled d levels too high, so such a compound's gap is typically 0.8 to 1.5 eV too narrow, and can close."], "caution": "Some of these results are doubtful; see the notes after them.", "structure": {"origin_choice": 2, "cell": {"a": 5.573, "b": 10.963, "c": 12.541}, "sites": [["Ag", "16f", 0.125, 0.4263, 0.125], ["S", "8a", 0.125, 0.125, 0.125], ["O", "32h", 0.0267, 0.2955, 0.4436]], "relaxed_in": "r²SCAN", "starting_structure": "a measured one from the Crystallography Open Database"}, "values": {"host_band_gap_eV": 3.01, "stable_charges": [0], "further_charges_may_be_stable": true, "transition_levels": []}, "ground_state": {"method": "r²SCAN", "program": "our DFT code", "energy_above_hull_meV_per_atom": 0, "magnetic_order": "none"}, "notes_on_the_results": {"notes": ["The defect is neutral at every Fermi level, with no level found in the gap. No positive state was found to be stable in the gap. No negative state was found to be stable in the gap.", "Counting from the valence-band top, the study from r²SCAN's energies, in the same gap, has no level in the gap.", "At a charge of 0, its nearest S (at first 1.49 Å away) moves about 0.15 Å inwards.", "No run was made at a negative charge, since the search stops where PBEsol shows no level of the defect's own for more electrons, so such a state isn't ruled out.", "The study in r²SCAN has these doubts, which the hybrid hasn't tested. At a charge of +2, the S that has lost its O may regain a fourth bond by sharing an anion from nearby. Two thirds of such vacancies relaxed to that form in our runs, but no starting structure had it, and this one may have missed it. Of eight that missed it and were repeated in a larger supercell, two reached it there, in zircon-type YVO₄ and ScVO₄, and their energies fell by 1.7 and 1.0 eV. So here the energy at +2 may be too high, and a level too low or missing.", "HSE06 often makes so wide a gap too narrow, by a few tenths of an eV or, in the widest, by over 2 eV, so levels may lie further from one edge or both than is given, and one just inside the true gap may be missed.", "The remaining notes are on the crystal's structure and ground state.", "Its cell's b ends 7% longer than in the measured structure from which it began, which is beyond the usual error."]}, "run_times": {"this_property": ["Our DFT code, r²SCAN single point (14 atoms, 4×4×4 k-mesh): 10 s on 4 vCPUs (AMD EPYC).", "Our DFT code, HSE06 single point with band energies (14 atoms, 4×4×4 k-mesh, bands at 1 k-point): 40 s on 16 vCPUs (AMD EPYC).", "Our DFT code, r²SCAN single point with band energies (14 atoms, 162 k-points, bands at 4 k-points): 15 s on 4 vCPUs (AMD EPYC).", "Our DFT code, r²SCAN DFPT Γ-point phonons, permittivity and Born charges with their ground state (14 atoms, 96 k-points, further k-points of its own for the field's response): 38 s on 16 vCPUs (AMD EPYC).", "pydefect, finite-size charge corrections, 3 runs: 2 to 3 s each on 4 vCPUs (Intel Xeon), summing to 7 s.", "Its runs, timed or not, include those on the perfect crystal, and the semilocal search for the defect's structures."]}}